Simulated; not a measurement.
{"formula": "BaZn(SO4)2", "space_group": "P-3", "property": "phonon spectrum", "method": {"name": "harmonic phonons by finite displacements in r²SCAN", "program": "The DFT code for the forces and phonopy 4.13 for the interpolation, with our own scripts for the force constants and sums", "known_error": "In our tests of r²SCAN on insulators without moments, the highest optical frequency at Γ, without any longitudinal shift, was typically 1.3% from the measured one (91 crystals) and the entropy at 298 K 1.2% (62), with nine in ten within about 6 and 4%, but one soft polar mode was 30% too low."}, "notes": ["The force constants are from frozen waves at 8 distinct wavevectors, on a superlattice that is at least 15 Å across.", "The LO–TO splitting is from Born charges and ε∞ found by perturbation theory with r²SCAN.", "The optical frequencies at Γ are without the shift of the longitudinal modes.", "The sums over the modes are given whether or not the crystal survives to each temperature, and leave out anharmonicity and thermal expansion.", "An instability between the calculated wavevectors could be missed, as could a weak one to a uniform strain.", "The Debye temperature is that of a Debye spectrum with the same mean frequency, and can lie far from the usual one, which rests on the sound waves.", "The dispersion's lines are in the reciprocal axes of the conventional cell, and run from Γ up to the wave that doubles the primitive cell. A point with * is interpolated, which is least sure for the lowest branches, and can make a real mode imaginary. At ζ = 0 the longitudinal modes have their shift for that direction.", "The remaining notes are on the crystal's structure and ground state.", "The gap in r²SCAN is typically 20 to 30% too narrow, by our tests."], "structure": {"cell": {"a": 4.948, "c": 7.542}, "sites": [["Ba", "1a", 0, 0, 0], ["Zn", "1b", 0, 0, 0.5], ["S", "2d", "1/3", "2/3", 0.2684], ["O", "2d", "1/3", "2/3", 0.0711], ["O", "6g", 0.0791, 0.3592, 0.3278]], "relaxed_in": "r²SCAN", "starting_structure": "a calculated one from the Alexandria database"}, "values": {"has_imaginary_modes": false, "highest_frequency_cm-1": 1223, "optical_frequencies_at_gamma_cm-1": [88, 88, 108, 108, 124, 129, 129, 163, 170, 191, 191, 192, 192, 254, 274, 443, 443, 455, 455, 586, 603, 625, 625, 626, 626, 1003, 1007, 1079, 1093, 1093, 1111, 1111, 1165], "highest_longitudinal_frequency_at_gamma_cm-1": 1213, "frequencies_at_zone_boundary_cm-1": {"A": [50, 50, 66, 66, 89, 101, 109, 109, 142, 142, 152, 152, 179, 185, 218, 218, 255, 303, 449, 449, 449, 449, 603, 603, 622, 622, 628, 628, 1003, 1007, 1092, 1092, 1112, 1112, 1164, 1165], "M": [65, 75, 87, 101, 105, 114, 135, 138, 142, 147, 151, 180, 190, 212, 220, 229, 229, 263, 440, 442, 454, 456, 589, 592, 622, 629, 634, 639, 996, 1000, 1088, 1098, 1104, 1126, 1141, 1223], "L": [70, 85, 85, 92, 112, 121, 125, 131, 135, 161, 176, 176, 182, 205, 210, 224, 236, 258, 443, 445, 446, 462, 589, 592, 622, 628, 633, 639, 996, 1000, 1090, 1093, 1102, 1128, 1152, 1211]}, "dispersion_cm-1": {"(ζ, 0, 0)": {"ζ = 0": [0, 0, 0, 88, 94, 108, 108, 124, 129, 144, 163, 170, 191, 191, 192, 254, 259, 274, 443, 444, 455, 455, 586, 603, 625, 625, 626, 641, 1003, 1007, 1079, 1093, 1093, 1111, 1165, 1213], "ζ = 1/4*": [50, 52, 79, 96, 101, 115, 119, 137, 138, 146, 157, 168, 177, 188, 213, 244, 254, 264, 441, 446, 452, 454, 587, 599, 621, 629, 630, 640, 999, 1004, 1076, 1095, 1119, 1123, 1135, 1220], "ζ = 1/2": [65, 75, 87, 101, 105, 114, 135, 138, 142, 147, 151, 180, 190, 212, 220, 229, 229, 263, 440, 442, 454, 456, 589, 592, 622, 629, 634, 639, 996, 1000, 1088, 1098, 1104, 1126, 1141, 1223]}, "(ζ, ζ, 0)": {"ζ = 0": [0, 0, 0, 88, 94, 108, 108, 124, 129, 144, 163, 170, 191, 191, 192, 254, 259, 274, 443, 444, 455, 455, 586, 603, 625, 625, 626, 641, 1003, 1007, 1079, 1093, 1093, 1111, 1165, 1213], "ζ = 1/3": [80, 85, 85, 101, 122, 122, 133, 133, 160, 160, 161, 171, 191, 191, 219, 234, 237, 237, 441, 444, 444, 462, 590, 590, 628, 628, 630, 641, 997, 997, 1093, 1093, 1123, 1123, 1134, 1221], "ζ = 1/2": [65, 75, 87, 101, 105, 114, 135, 138, 142, 147, 151, 180, 190, 212, 220, 229, 229, 263, 440, 442, 454, 456, 589, 592, 622, 629, 634, 639, 996, 1000, 1088, 1098, 1104, 1126, 1141, 1223]}, "(0, 0, ζ)": {"ζ = 0": [0, 0, 0, 88, 88, 108, 108, 129, 129, 156, 163, 185, 191, 191, 192, 192, 254, 303, 443, 443, 455, 455, 603, 603, 625, 625, 626, 626, 1003, 1007, 1093, 1093, 1111, 1111, 1164, 1165], "ζ = 1/4*": [30, 30, 49, 80, 80, 109, 109, 133, 133, 133, 168, 168, 175, 185, 211, 211, 254, 303, 444, 444, 453, 453, 603, 603, 623, 623, 628, 628, 1003, 1007, 1093, 1093, 1111, 1111, 1164, 1165], "ζ = 1/2": [50, 50, 66, 66, 89, 101, 109, 109, 142, 142, 152, 152, 179, 185, 218, 218, 255, 303, 449, 449, 449, 449, 603, 603, 622, 622, 628, 628, 1003, 1007, 1092, 1092, 1112, 1112, 1164, 1165]}}, "density_of_states": {"bin_width_cm-1": 100, "percent_of_modes": [11, 27, 12, 0, 11, 5, 11, 0, 0, 3, 7, 9, 2]}, "mean_frequency_cm-1": 473, "mean_frequency_by_element_cm-1": {"Ba": 92, "Zn": 166, "S": 688, "O": 505}, "debye_temperature_of_the_mean_frequency_K": 907, "widest_gap_cm-1": 355, "branch_groups": [{"branches": 18, "range_cm-1": [0, 303], "kinetic_energy_percent": {"O": 56, "Ba": 17, "Zn": 16, "S": 11}}, {"branches": 4, "range_cm-1": [440, 463], "kinetic_energy_percent": {"O": 99}}, {"branches": 2, "range_cm-1": [586, 603], "kinetic_energy_percent": {"O": 79, "S": 21}}, {"branches": 4, "range_cm-1": [621, 641], "kinetic_energy_percent": {"O": 76, "S": 24}}, {"branches": 2, "range_cm-1": [996, 1007], "kinetic_energy_percent": {"O": 99}}, {"branches": 6, "range_cm-1": [1074, 1223], "kinetic_energy_percent": {"O": 56, "S": 44}}], "zero_point_energy_meV_per_atom": 87.9, "vibrational_free_energy_meV_per_atom": {"50 K": 88, "100 K": 86, "200 K": 75, "298 K": 58, "600 K": -27, "1000 K": -191}, "vibrational_entropy_J_per_K_mol_atoms": {"50 K": 1.8, "100 K": 6.2, "200 K": 13.8, "298 K": 19.9, "600 K": 33.3, "1000 K": 44.9}, "isochoric_heat_capacity_J_per_K_mol_atoms": {"50 K": 4.0, "100 K": 8.7, "200 K": 13.5, "298 K": 16.6, "600 K": 21.5, "1000 K": 23.5}, "isochoric_specific_heat_at_298_K_J_per_g_K": 0.506, "mean_on_site_force_constant_N_per_m": {"Ba": 82, "Zn": 134, "S": 1237, "O": 360}, "rms_displacement_along_one_axis_at_298_K_Å": {"Ba": 0.095, "Zn": 0.091, "S": 0.081, "O": 0.109}, "rms_displacement_along_one_axis_at_0_K_Å": {"Ba": 0.039, "Zn": 0.044, "S": 0.042, "O": 0.063}, "rms_displacement_by_axis_at_298_K_Å": {"Ba": {"c": 0.093, "perpendicular to c": 0.096}, "Zn": {"c": 0.085, "perpendicular to c": 0.094}, "S": {"c": 0.089, "perpendicular to c": 0.077}, "O": {"c": 0.117, "perpendicular to c": 0.105}}}, "ground_state": {"method": "r²SCAN", "program": "dft", "energy_above_hull_meV_per_atom": 9, "magnetic_order": "none"}, "notes_on_the_results": {"notes": ["The zone's boundary is listed only where a wave doubles the cell. The softest mode there has 69% of its kinetic energy on Ba and 23% on O, and moves the atoms mostly perpendicular to c. Ba moves furthest."]}, "run_times": {"this_property": ["r²SCAN single point, 60 runs: from 10 s (12 atoms, 72 k-points) to 31 s (24 atoms, 36 k-points) on 4 vCPUs (AMD EPYC), summing to 23 min.", "r²SCAN single point, 54 runs: from 11 s (36 atoms, 24 k-points) to 28 s (72 atoms, 12 k-points) on 16 vCPUs (AMD EPYC), summing to 18 min.", "r²SCAN DFPT permittivity and Born charges with their ground state (12 atoms, 75 k-points, further k-points of its own for the field's response): 10 s on 16 vCPUs (AMD EPYC).", "phonopy, phonon spectrum and thermal properties from given force constants (12 atoms): 6 s on 4 vCPUs (AMD EPYC).", "phonopy, phonon density of states from given force constants (12 atoms): 4 s on 4 vCPUs (AMD EPYC).", "phonopy, phonon dispersion from given force constants (12 atoms): 2 s on 4 vCPUs (AMD EPYC).", "Together these used 6.4 vCPU-hours."]}}